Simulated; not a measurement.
{"formula": "Ti2CrB2", "space_group": "P4/mbm", "property": "relaxed structure and formation energy", "method": {"name": "r²SCAN", "program": "dft", "known_error": "On magnetic metals in our tests, it missed measured formation enthalpies by 0.08 eV per atom and volumes by 2% on average. Its competing phases and elements may have used any of our builds. Put on one zero, their energies agreed within 0.13 meV per atom in nine of ten, but about one magnetic run in fifty ended in another state."}, "notes": ["A learned potential took the relaxation's first steps, and DFT finished it. No distortion of lower symmetry was looked for, except any that an order of spins or orbitals brings, so the crystal may be unstable against one.", "The hull is built from a list of measured and predicted phases of these elements, in the same method. Most of those were relaxed by a learned potential and then loosely by DFT, which in a few left the potential's cell as it was.", "In our tests the cohesive energies of 22 transition metals missed by 0.4 eV per atom on average, and a compound carries its elements' errors in proportion.", "The states at the Fermi level are averaged over about 0.1 eV.", "Our list of phases has no other structure of this formula, so none was compared.", "r²SCAN puts the magnetic metals Cr, Fe and Co too low in energy beside many of their compounds, so one that has been made can seem unstable, most of all where that element is among its competing phases. In our tests, the formation energies of CoSb, Co₂P, Zr₂Co, HfCo₂, FeGe, FeSi and Cr₃Si lay about 0.1 to 0.2 eV per atom above measured ones, but those of Pt's alloys with Cr or Fe (CrPt₃, FePt, FePt₃ and Fe₃Pt) lay about as far below.", "r²SCAN can give a metal moments that are too large, or that the real one lacks, and can choose the wrong order."], "structure": {"cell": {"a": 5.84, "c": 3.152}, "sites": [["Ti", "4g", 0.181, 0.681, 0], ["Cr", "2b", 0, 0, 0.5], ["B", "4h", 0.3909, 0.8909, 0.5]], "relaxed_in": "r²SCAN", "before_relaxation": {"source": "a calculated one, made by putting other elements into a structure from the Materials Project or the Crystallography Open Database and relaxing it with the learned potential PET-OMat", "space_group": "P4/mbm", "cell": {"a": 5.835, "c": 3.147}, "sites": [["Ti", "4g", 0.1826, 0.6826, 0], ["Cr", "2b", 0, 0, 0.5], ["B", "4h", 0.3911, 0.8911, 0.5]]}}, "values": {"formation_energy_eV_per_atom": -0.672, "energy_above_hull_meV_per_atom": 42, "cohesive_energy_eV_per_atom": 5.72, "band_gap_eV": 0.0, "states_at_fermi_level_per_eV_per_atom": 0.41, "unenhanced_sommerfeld_coefficient_mJ_per_K2_per_mol_of_atoms": 0.97, "density_g_per_cm3": 5.23, "volume_Å3_per_atom": 10.75, "magnetic_order": "antiferromagnetic", "kind_of_order_is_decided_in_this_method": true, "net_moment_μB_per_formula_unit": 0.0, "dimensions_of_bonding": 3, "is_polar": false, "nearest_neighbours_Å": {"B–B": 1.8, "Ti–B": 2.34, "Cr–B": 2.37}, "neighbours": {"Ti": "6 B (2 at 2.34 and 4 at 2.35 Å), 4 Cr at 2.66 Å and 7 Ti (1 at 2.99, 4 at 3.03 and 2 at 3.15 Å)", "Cr": "4 B at 2.37 Å and 8 Ti at 2.66 Å", "B": "1 B at 1.80 Å, 6 Ti (2 at 2.34 and 4 at 2.35 Å) and 2 Cr at 2.37 Å"}, "shortest_distances_of_other_pairs_Å": {"Cr–Cr": 3.15}, "lowest_mixture_of_other_formulas": [{"formula": "TiB", "space_group": "Pnma", "share_of_atoms": 0.8, "formation_energy_eV_per_atom": -0.893, "structure_is_from": "the Materials Project"}, {"formula": "Cr", "share_of_atoms": 0.2}], "energy_above_that_mixture_meV_per_atom": 42}, "notes_on_the_results": {"notes": ["The formation energy is relative to ω-Ti (lower in r²SCAN than its usual form), antiferromagnetic bcc Cr and α-rhombohedral B.", "The relaxed crystal is itself among the listed phases, one from Alexandria."]}, "run_times": {"relaxation_and_ground_state": ["The learned potential PET-OMat, first guess at the structure, which DFT may not use (10 atoms): 8 s on 4 vCPUs (Intel Xeon).", "r²SCAN single point, 21 runs: from 7 s (10 atoms, 80 k-points, spin-polarised) to 91 s (20 atoms, 192 k-points, spin-polarised, light settings) on 4 vCPUs, summing to 7.3 min.", "r²SCAN relaxation, 3 runs (spin-polarised): from 13 s (10 atoms, 350 k-points, 6 steps) to 83 s (20 atoms, 192 k-points, 6 steps) on 4 vCPUs, summing to 2.4 min.", "r²SCAN single point (20 atoms, 150 k-points, spin-polarised, light settings): 1.9 min on 4 vCPUs (AMD EPYC 7R43).", "r²SCAN single point with band energies (20 atoms, 392 k-points, bands at 113 k-points, spin-polarised): 57 s on 4 vCPUs (Intel Xeon 6975P-C).", "Together these used 51 vCPU-minutes."]}}